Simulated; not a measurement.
{"material": "A free film of wurtzite (P6₃mc) ZnO with (11-20) faces, 10 layers of cations thick, at -2% biaxial strain, bare", "series": ["A free film of wurtzite (P6₃mc) ZnO with (11-20) faces, 10 layers of cations thick, bare. What changes is the strain.", "A free film of a compound in the phase wurtzite (P6₃mc) with (11-20) faces, 10 layers of cations thick, at -2% biaxial strain, bare. What changes is the compound."], "method": "Plane-wave PAW DFT in VASP 6.6.1, with static nuclei and a 600 eV cutoff, on a neutral periodic film of Zn20O20 with 14 Å of vacuum and a dipole correction. It was cut from the crystal's r²SCAN+rVV10 structure (indexed on a cell of 3.231, 3.231 and 5.200 Å at 90.0°, 90.0° and 120.0°), with a face of 5.096 × 5.484 Å at 90.0°. Energies are on a 2×3 k-mesh that is shifted off Γ. Levels are on a 4×4 one with Γ, which can miss a band's edge, and so are HSE06's energies, as differences from r²SCAN+rVV10's. One-shot HSE06 is HSE06's energy and levels on r²SCAN+rVV10's orbitals, without self-consistency. There is no vibrational energy, substrate or electrode. The learned potential PET-MAD, with an electrostatic term of ours, relaxed 183 arrangements of a face on 1 cut between the layers of cations, with the inside held, and then 10 whole films. With its steps, r²SCAN+rVV10 relaxed 1 structure. No larger cell was searched, and no other phase unless the film fell into it. Every atom was free, with no symmetry. The other functionals' values are single points on that structure and on its crystal's. Quantum ESPRESSO's are from its version 7.5, on PseudoDojo's norm-conserving files at 90 Ry. By our own marks, a film keeps its phase if at most a twentieth of its middle layers' bonds break, as few are new, and as vectors they lie within 0.28 Å of the crystal's on average. A bond that moves by over 1.2 Å counts as broken.", "known_errors": ["r²SCAN+rVV10's bare surface energies, as means over Wulff shapes, against 17 measured on oxides, nearly all by calorimetry on powders: 28% off on average (our mark is 25%), and 7 are too large in size; the changes between them are 79% off (mark 50%), and 37 of 49 go the right way. This missed our marks. The measurements disagree too: monoclinic ZrO2 has 3.45 J/m² by its heat of solution (Radha et al., 2009), and 1.93 by that of adsorbing water (Drazin and Castro, 2015).", "r²SCAN+rVV10's shifts of the outer atoms, against 18 from diffraction on TiO2, Al2O3, MgO and ZnO: 64% off on average (our mark is 40%), and 12 are too large in size; 16 of 18 have the right sign. This missed our marks.", "The crystals' ionisation energies in HSE06, one-shot or self-consistent, against 9 from photoemission on oxides and GaN: 7% off on average (our mark is 10%), and 3 are too large in size; the changes between them are 71% off (mark 50%), and 24 of 27 go the right way. This missed our marks.", "A search with twice the effort, from another seed, found a lower form, by over 0.02 J/m², in 0 of 40 bare films that keep their phase. The largest gain was 0.00 J/m², or 0% of their mean surface energy.", "The records give the forms so found, but a film with no such start may have missed as much.", "In PBEsol, Quantum ESPRESSO's energies for each area differ from VASP's by 1.1% on average, in 82 of our bare films.", "On average over the 27 of our bare ZnO films that had both, one-shot HSE06 differs from self-consistent HSE06 by 0.4% in the energy for each area, +0.32 eV (+5.0%) in the ionisation energy and +0.09 eV (+3.4%) in the gap."], "thickness_at_the_crystal's_density_nm": 1.66, "r²SCAN+rVV10_phase": "Of the 48 bonds that its middle has as cut, it has broken 0, and it has made 0 new. As vectors they lie 0.02 Å from the crystal's. The coordination there is 4.0. So it keeps its phase.", "energies": {"about": "The film's energy over that of its crystal under the same strain, for the area of its two faces, so it's their mean.", "surface_energy_J_per_m2": {"r²SCAN+rVV10": 1.42, "r²SCAN": 1.231, "PBEsol": 1.11, "LDA": 1.298, "one-shot HSE06": 1.103, "PBEsol in Quantum ESPRESSO": 1.116, "spread_as_percent_of_the_main_value": 22}, "the_compound's_usual_phase": "wurtzite (P6₃mc)", "the_film's_energy_over_that_phase's_crystal_meV_per_cation": {"r²SCAN+rVV10": 257.7, "r²SCAN": 228.1, "PBEsol": 205.7, "LDA": 227.6, "one-shot HSE06": 209.4}, "its_own_crystal's_part_of_that_meV_per_cation": {"r²SCAN+rVV10": 10.0, "r²SCAN": 13.4, "PBEsol": 12.2, "LDA": 1.3, "one-shot HSE06": 17.0}}, "r²SCAN+rVV10_stress": {"about": "The film's stress beyond its crystal's, as the mean of its two faces. It's positive where a face would shrink, and x is along the cell's first axis.", "surface_stress_N_per_m": {"xx": -0.36, "yy": 0.18, "xy": 0.0}, "the_crystal's_own_GPa": {"xx": -3.66, "yy": -3.0, "xy": 0.01}}, "r²SCAN+rVV10_polarisation": {"cations'_mean_shift_against_the_anions_along_x_y_and_the_normal_A": {"in_the_crystal": [0.579, 0.0, 0.0], "in_the_film's_middle": [0.579, 0.0, 0.001]}, "about_that_shift": "The film's is the crystal's, plus the mean change in each middle cation's offset from the centre of the 5 anions that are its nearest in the unstrained crystal.", "that_shift_in_the_middle_along_the_crystal's_as_percent_of_it": 100}, "levels_eV": {"the_top's_vacuum_over_the_bottom's": {"r²SCAN+rVV10": -0.02, "r²SCAN": -0.02, "PBEsol": -0.01, "LDA": -0.01}, "about_the_edges": "Against the vacuum beside each face. The film's own edges are its last filled and first empty levels, wherever in the film they lie. The crystal's edges are those of the bulk, placed by the mean potential at the middle layers' cations, so they leave out surface states and confinement.", "the_film's_own_edges": {"r²SCAN+rVV10": {"top": {"ionisation_energy": 6.19, "electron_affinity": 4.74}, "bottom": {"ionisation_energy": 6.2, "electron_affinity": 4.76}, "gap": 1.44}, "one-shot HSE06": {"top": {"ionisation_energy": 7.25, "electron_affinity": 4.46}, "bottom": {"ionisation_energy": 7.27, "electron_affinity": 4.47}, "gap": 2.8}}, "the_crystal's_edges": {"r²SCAN+rVV10": {"top": {"ionisation_energy": 6.16, "electron_affinity": 4.97}, "bottom": {"ionisation_energy": 6.17, "electron_affinity": 4.98}, "gap": 1.19}, "one-shot HSE06": {"top": {"ionisation_energy": 7.23, "electron_affinity": 4.64}, "bottom": {"ionisation_energy": 7.24, "electron_affinity": 4.65}, "gap": 2.59}}}, "r²SCAN+rVV10_structure": {"about": "Coordinations are Hoppe's effective ones, with their weighted bond lengths. An anion's charge is Bader's, with its hydrogens'. A face's anions are those down to 1.2 Å under its outer layer of cations.", "space_group_within_0.05_A": "Pca2_1", "its_cut_leaves_two_like_faces": true, "the_crystal": {"coordination": 4.0, "bond_A": 1.961, "bader_charge_e": 1.27, "anions": ["2 O on 4 cations at 1.96 Å, -1.27 e"]}, "layers_of_cations_from_the_top": {"coordination": [3.0, 4.0, 4.0, 4.0, 4.0, 4.0, 4.0, 4.0, 4.0, 3.0], "bond_A": [1.89, 1.96, 1.964, 1.962, 1.961, 1.961, 1.962, 1.964, 1.96, 1.89], "bader_charge_e": [1.22, 1.26, 1.27, 1.27, 1.27, 1.27, 1.27, 1.27, 1.26, 1.22]}, "spacings_between_them_A": [1.402, 1.721, 1.629, 1.67, 1.646, 1.67, 1.629, 1.721, 1.402], "their_changes_from_the_crystal's_percent": [-15.3, 3.9, -1.6, 0.9, -0.6, 0.9, -1.6, 3.9, -15.3], "each_face's_anions_and_any_foreign_ones_inside": {"top": ["2 O on 3 cations at 1.89 Å, -1.21 e"], "bottom": ["2 O on 3 cations at 1.89 Å, -1.21 e"]}, "cell_A": [[5.096, 0.0, 0.0], [0.0, 5.484, 0.0], [0.0, 0.0, 29.0]], "fractional_positions": {"O": "0.3820 0.8173 0.7581; 0.8820 0.1808 0.7581; 0.3808 0.3227 0.6997; 0.8808 0.6754 0.6997; 0.3837 0.8237 0.6433; 0.8837 0.1743 0.6433; 0.3834 0.3261 0.5855; 0.8834 0.6720 0.5855; 0.3848 0.8264 0.5287; 0.8848 0.1720 0.5287; 0.3854 0.3267 0.4713; 0.8854 0.6722 0.4713; 0.3851 0.8268 0.4146; 0.8851 0.1727 0.4145; 0.3863 0.3248 0.3567; 0.8862 0.6752 0.3567; 0.3838 0.8240 0.3003; 0.8839 0.1764 0.3003; 0.3853 0.3185 0.2419; 0.8853 0.6821 0.2419", "Zn": "0.5232 0.1305 0.7499; 0.0233 0.8677 0.7498; 0.4950 0.6623 0.7015; 0.9950 0.3358 0.7015; 0.4973 0.1657 0.6422; 0.9973 0.8322 0.6422; 0.9969 0.3302 0.5860; 0.4969 0.6679 0.5860; 0.9985 0.8303 0.5284; 0.4985 0.1681 0.5284; 0.9991 0.3305 0.4717; 0.4991 0.6684 0.4716; 0.9987 0.8309 0.4141; 0.4987 0.1687 0.4141; 0.9999 0.3332 0.3579; 0.4999 0.6668 0.3579; 0.4982 0.1636 0.2986; 0.9981 0.8368 0.2985; 0.5266 0.6317 0.2502; 0.0265 0.3688 0.2502"}}, "run_times": ["a search of the faces with the learned potential PET-MAD, 2 runs (40 atoms): 73 to 161 s each on 16 vCPUs (AMD EPYC).", "a film's PBEsol single point in Quantum ESPRESSO (40 atoms): 588 s on 16 vCPUs (AMD EPYC).", "a crystal's PBEsol single point in Quantum ESPRESSO, 2 runs (4 atoms): 45 to 46 s each on 8 vCPUs (AMD EPYC)."]}